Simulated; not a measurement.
{"formula": "Fe13Ga3", "space_group": "Amm2", "property": "vacancy", "of": {"defect": "Fe vacancy", "site": ["Fe", "4e", 0.5, 0.2523, 0.2801], "charge": 0}, "method": {"name": "r²SCAN supercell, relaxed in a fixed cell", "program": "dft", "known_error": "In 25 pure metals the vacancy's energy was 0.3 eV from the measured one on average and up to 1.1 eV off; no alloy or metallic compound was checked, and of magnetic compounds only two oxides, whose O vacancies were 0.3 and 0.9 eV too high."}, "notes": ["It is in a ferromagnetic supercell of 64 atoms that repeats every 10.0 Å.", "In the compound the chemical potential of Fe is at most its element's, and wherever it is lower, the vacancy costs less by as much.", "An element's sites are numbered in the order in which the structure lists them.", "The remaining notes are on the crystal's structure and ground state.", "r²SCAN puts the magnetic metals Cr, Fe and Co too low in energy beside many of their compounds, so one that has been made can seem unstable, most of all where that element is among its competing phases.", "r²SCAN can give a metal moments that are too large, or that the real one lacks, and can choose the wrong order."], "structure": {"cell": {"a": 8.188, "b": 5.702, "c": 8.298}, "sites": [["Fe", "2a", 0, 0, 0], ["Fe", "2a", 0, 0, 0.4878], ["Fe", "2b", 0.5, 0, 0.0238], ["Fe", "4c", 0.253, 0, 0.7493], ["Fe", "4d", 0, 0.2341, 0.7438], ["Fe", "4e", 0.5, 0.2523, 0.2801], ["Fe", "8f", 0.2474, 0.2495, 0.9964], ["Ga", "2b", 0.5, 0, 0.5345], ["Ga", "4c", 0.2446, 0, 0.2435]], "relaxed_in": "r²SCAN", "starting_structure": "a calculated one from the Alexandria database"}, "values": {"formation_energy_with_its_atom_put_in_its_element_eV": 1.05, "the_same_with_no_atom_moved_eV": 1.28, "element_as": "ferromagnetic bcc Fe (space group Im-3m)", "change_of_net_moment_muB": -2.7}, "ground_state": {"method": "r²SCAN", "program": "dft", "energy_above_hull_meV_per_atom": 15, "magnetic_order": "ferromagnetic"}, "notes_on_the_results": {"notes": ["Of the sites that DFT relaxed, the cheapest is Fe6.", "Relaxing moves the nearest atoms: 8 Fe by between 0.05 Å inwards and 0.07 Å outwards; 4 Ga by 0.11 to 0.22 Å inwards.", "A learned potential (PET-OMat) gave DFT its first guesses, and found no other low minimum by pushing the atoms around this vacancy. Also relaxed: Fe7, 0.38 eV higher (its largest move is Ga's 0.26 Å); Fe5, 0.71 eV higher (its largest move is Ga's 0.22 Å); Fe4, 0.71 eV higher (its largest move is Fe's 0.14 Å); Fe3, 0.90 eV higher. That comparison is only on the relaxation's coarser k-points. Further sites were relaxed only with that potential, which puts Fe1 and Fe2 higher, though it can misrank them."]}, "run_times": {"this_property": ["The learned potential PET-OMat, relaxations of a supercell with a vacancy (63 atoms, 7 defect positions): 45 s on 16 vCPUs (AMD EPYC).", "r²SCAN relaxation in a fixed cell, 6 runs (3×3×3 k-mesh, spin-polarised): from 2.1 min to 2.5 min (both of those: 63 atoms, 5 steps) on 16 vCPUs (AMD EPYC), summing to 14 min.", "r²SCAN single point, 7 runs (spin-polarised): from 58 s (16 atoms, 768 k-points) to 7.8 min (63 atoms, 192 k-points) on 16 vCPUs (AMD EPYC), summing to 17 min.", "r²SCAN single point (16 atoms, 108 k-points, spin-polarised): 42 s on 4 vCPUs (AMD EPYC).", "Together these used 8.5 vCPU-hours.", "Its runs, timed or not, include those on the perfect crystal, but not any shared ones behind its element's energy."]}}